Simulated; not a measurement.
{"formula": "Zn2As2O7", "space_group": "C2/c", "property": "point defect", "of": {"defect": "Si on As's site", "site": ["As", "8f", 0.2408, 0.0186, 0.539]}, "method": {"name": "HSE06 supercell at one k-point, with the atoms held where r²SCAN left them after a search in PBEsol, and corrected for its size", "program": "VASP 6.6.1, with our DFT code for the band gap and the permittivities, and pydefect 0.10.1 for the correction", "known_error": "Only two deep acceptors' levels were checked, which were 0.06 and 0.13 eV deeper than measured; it binds localised holes less deeply than our study in r²SCAN, by up to 2 eV in the widest gaps."}, "notes": ["Only the nearest neighbours are listed, so longer bonds may be left out.", "The remaining notes are on the crystal's structure and ground state.", "The gap in r²SCAN is typically 20 to 30% too narrow, by our tests."], "caution": "Some of these results are doubtful; see the notes after them.", "values": {"host_band_gap_eV": 4.19, "stable_charges": [0, -1], "further_charges_may_be_stable": true, "transition_levels": [{"charges": "0/-1", "above_valence_band_eV": 0.87, "below_conduction_band_eV": 3.33}]}, "structure": {"cell": {"a": 20.171, "b": 8.422, "c": 9.659, "beta": 100.04}, "sites": [["Zn", "8f", 0.0158, 0.1853, 0.0377], ["Zn", "8f", 0.164, 0.3152, 0.1651], ["Zn", "8f", 0.1845, 0.3136, 0.7078], ["As", "8f", 0.0684, 0.4832, 0.8679], ["As", "8f", 0.0984, 0.0017, 0.3135], ["As", "8f", 0.2408, 0.0186, 0.539], ["O", "4e", 0, 0.5942, 0.25], ["O", "8f", 0.0315, 0.0123, 0.8956], ["O", "8f", 0.0517, 0.3473, 0.4411], ["O", "8f", 0.0861, 0.3337, 0.984], ["O", "8f", 0.0925, 0.1597, 0.2056], ["O", "8f", 0.1159, 0.1611, 0.7331], ["O", "8f", 0.1306, 0.4986, 0.7728], ["O", "8f", 0.1603, 0.0617, 0.4535], ["O", "8f", 0.2071, 0.4916, 0.5785], ["O", "8f", 0.2372, 0.1544, 0.1243], ["O", "8f", 0.2443, 0.3263, 0.3517]], "relaxed_in": "r²SCAN", "starting_structure": "a measured one from the Crystallography Open Database"}, "ground_state": {"method": "r²SCAN", "program": "our DFT code", "energy_above_hull_meV_per_atom": 0, "magnetic_order": "none"}, "notes_on_the_results": {"notes": ["Charges from +1 to −1 were calculated, in a supercell of 66 atoms whose images lie 8.4 Å apart. There, at one mean-value k-point, away from Γ, VASP relaxed eleven defect structures with PBEsol, and then, with r²SCAN, the best at each charge that the defect held. A relaxation stops, often at its first step in the second functional, once it is predicted to gain under 4 meV more in the first or 8 meV in the second, and that gain is counted. One that runs out of steps may have up to 50 meV left. The size correction (after Kumagai and Oba) uses a static permittivity of 8.3 to 11.3 by axis. Of three sites it is on the one that is lowest at a charge of −1, by 0.18 and 0.31 eV in PBEsol. Its other charges were started only there, and on another site its levels may differ.", "VASP then ran HSE06 on two of the defect's structures and on the perfect cell, with the atoms held. Those are the states that were stable in r²SCAN or might become so, and the hybrid hasn't tested any other charge. The valence-band top is the perfect cell's highest level, moved by r²SCAN's step from its k-point to the true top, and the gap of 4.2 eV is HSE06's by our DFT code.", "As the Fermi level rises through the gap, the defect's charge goes from 0 to −1. (0/−1) lies 0.87 eV above the valence-band top and 3.33 eV below the conduction-band bottom. No positive state was found to be stable in the gap (but no starting structure put a second hole into the first one's distortion).", "Counting from the valence-band top, the study from r²SCAN's energies, in the same gap, has (0/−1) at 1.36 eV. That study's energy at a charge of 0 isn't plain r²SCAN's, whose self-interaction tends to spread a carrier. The trapped hole's energy is taken from its orbital, as calculated in the same structure without that carrier.", "At a charge of −1, it has 4 O at 1.62 to 1.66 Å, where As had 4 O at 1.67 to 1.73 Å. At a charge of 0, with one unpaired electron and 67% of the atoms' spin on one O, it has 4 O at 1.59 to 1.66 Å, where As had 4 O at 1.67 to 1.73 Å.", "With self-interaction taken out, the study in r²SCAN traps a hole 1.36 eV from the valence-band top, at a charge of 0. Methods can differ by half an eV or more on such a carrier, even on one structure.", "HSE06 often makes so wide a gap too narrow, by a few tenths of an eV or, in the widest, by over 2 eV, so levels may lie further from one edge or both than is given, and one just inside the true gap may be missed."]}, "run_times": {"this_property": ["Our DFT code, r²SCAN single point (66 atoms, 15 k-points): 12 s on 16 vCPUs (AMD EPYC).", "Our DFT code, HSE06 single point with band energies (66 atoms, 9 k-points, bands at 1 k-point): 3.9 min on 32 vCPUs (AMD EPYC).", "Our DFT code, r²SCAN single point with band energies (66 atoms, 30 k-points, bands at 4 k-points): 25 s on 16 vCPUs (AMD EPYC).", "Our DFT code, r²SCAN DFPT Γ-point phonons, permittivity and Born charges with their ground state (66 atoms, 30 k-points, further k-points of its own for the field's response): 12 min on 16 vCPUs (AMD EPYC).", "pydefect, finite-size charge corrections, 16 runs: 2 to 4 s each on 4 vCPUs (AMD EPYC), summing to 48 s.", "Its runs, timed or not, include those on the perfect crystal, and the semilocal search for the defect's structures."]}}